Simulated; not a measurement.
{"formula": "Na3LiRu2O6", "space_group": "C2/m", "property": "band gap", "method": {"name": "HSE06, without phonons or spin–orbit coupling", "program": "dft", "known_error": "In our one test on a magnet of a 4d or 5d metal HSE06's gap was about 2 eV wider than the measured one, and in 44 magnetic insulators of 3d metals it missed by 0.7 eV on average."}, "notes": ["Whether the gap is direct is judged in the zone of the magnetic cell, which is twice as large as the crystal's primitive cell and folds its bands.", "The remaining notes are on the crystal's structure and ground state.", "r²SCAN can choose the wrong magnetic order, or give one to a crystal that really has none."], "caution": "The crystal's structure or ground state is in some doubt; see the notes after the results.", "structure": {"cell": {"a": 5.339, "b": 9.101, "c": 5.534, "beta": 108.8}, "sites": [["Na", "2a", 0, 0, 0], ["Na", "4g", 0, 0.3403, 0], ["Li", "2d", 0, 0.5, 0.5], ["Ru", "4h", 0, 0.1683, 0.5], ["O", "4i", 0.215, 0, 0.7034], ["O", "8j", 0.2416, 0.3223, 0.7045]], "relaxed_in": "r²SCAN", "starting_structure": "a calculated one from the Open Quantum Materials Database"}, "values": {"band_gap_eV": 2.11, "gap_type": "indirect", "least_direct_gap_eV": 2.16}, "ground_state": {"method": "r²SCAN", "program": "dft", "energy_above_hull_meV_per_atom": 0, "band_gap_eV": 0.65, "magnetic_order": "antiferromagnetic"}, "notes_on_the_results": {"notes": ["The remaining notes are on the crystal's structure and ground state.", "In its magnetic order, a distortion strains the crystal by up to 1.4% and shifts atoms by up to 0.04 Å, which is averaged out in the structure that is given.", "The ground state leaves out spin–orbit coupling, which is strong on Ru, and can change or remove the moments, and with them the order and any gap."]}, "run_times": {"this_property": ["HSE06 single point with band energies (24 atoms, 32 k-points, bands at 7 k-points, spin-polarised): 2.0 min on 16 vCPUs (Intel Xeon)."]}}